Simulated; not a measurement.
{"formula": "Ba2Ru7O18", "space_group": "P-1", "property": "band gap", "method": {"name": "HSE06, without phonons or spin–orbit coupling", "program": "dft", "known_error": "In our one test on a magnet of a 4d or 5d metal HSE06's gap was about 2 eV wider than the measured one, and in 44 magnetic insulators of 3d metals it missed by 0.7 eV on average."}, "notes": ["Whether the gap is direct is judged in the zone of the magnetic cell, which is twice as large as the crystal's primitive cell and folds its bands.", "The remaining notes are on the crystal's structure and ground state.", "A non-collinear magnetic order, of which none was calculated, may be lower.", "r²SCAN can choose the wrong magnetic order, or give one to a crystal that really has none."], "caution": "Some of these results are doubtful; see the notes after them.", "structure": {"cell": {"a": 6.775, "b": 7.16, "c": 7.507, "alpha": 93.48, "beta": 94.39, "gamma": 115.28}, "sites": [["Ba", "2i", 0.3193, 0.691, 0.1255], ["Ru", "1a", 0, 0, 0], ["Ru", "2i", 0.176, 0.3841, 0.6998], ["Ru", "2i", 0.1973, 0.8772, 0.6823], ["Ru", "2i", 0.3917, 0.2775, 0.3822], ["O", "2i", 0.0849, 0.2675, 0.9146], ["O", "2i", 0.0868, 0.7688, 0.4459], ["O", "2i", 0.1, 0.1297, 0.2529], ["O", "2i", 0.0999, 0.6011, 0.7702], ["O", "2i", 0.2727, 0.9943, 0.9276], ["O", "2i", 0.2902, 0.1738, 0.612], ["O", "2i", 0.3169, 0.512, 0.4854], ["O", "2i", 0.4801, 0.5605, 0.81], ["O", "2i", 0.4927, 0.9129, 0.6673]], "relaxed_in": "r²SCAN", "starting_structure": "a calculated one from the Materials Project"}, "values": {"band_gap_eV": 1.14, "gap_type": "indirect", "least_direct_gap_eV": 1.19}, "ground_state": {"method": "r²SCAN", "program": "dft", "energy_above_hull_meV_per_atom": 0, "band_gap_eV": 0.2, "magnetic_order": "antiferromagnetic"}, "notes_on_the_results": {"notes": ["HSE06 can hold up moments and open a false gap in a compound of a 4d or 5d metal that is really a metal, as many ruthenates and molybdates are.", "The remaining notes are on the crystal's structure and ground state.", "Against the structure on which the magnetic orders were first compared, the lowest one's relaxation shifts atoms by up to 0.07 Å.", "The ground state leaves out spin–orbit coupling, which is strong on Ru, and can change or remove the moments, and with them the order and any gap."]}, "run_times": {"this_property": ["HSE06 single point with band energies (54 atoms, 12 k-points, bands at 5 k-points, spin-polarised): 20 min on 32 vCPUs (Intel Xeon)."]}}